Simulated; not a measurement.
{"formula": "Ti2Mn2RuIrSi2", "space_group": "P-4m2", "property": "Mössbauer parameters", "of": {"nucleus": "99Ru"}, "method": {"name": "r²SCAN", "program": "dft", "known_error": "In our tests its isomer shifts missed 11 measured ones by 0.06 mm/s on average, of a range of 1.9."}, "notes": ["The parameters are for atoms at rest. Velocities are for the γ ray of 89.4 keV. The coupling is eQVzz, for the excited level's tabulated quadrupole moment Q of +231 mb (Stone, IAEA, INDC(NDS)-0833, 2021).", "The hyperfine field rests on the calculated magnetic order, leaves out its orbital and dipolar parts, which can be as large, and isn't given as a value. In our tests on two oxides, with parallel spins, it was 0.9 and 2.9 times the measured one.", "The isomer shift is against Ru metal, from the density at the nucleus by a straight line that is fitted to the measured shifts of 11 sites. Four of those are complex ions, which we calculated in salts of our own choice. We haven't compared this nucleus's calculated couplings with measured ones.", "Spin–orbit coupling is left out, which can move the gradients at and beside Ir. In our tests it moved some heavy elements' by next to nothing, and Bi's in Bi₂Se₃ by over half.", "The gradients are those of the magnetic state, whose order, uneven filling of the orbitals or slight distortion can give a site a gradient or an asymmetry that the structure's symmetry forbids.", "The remaining notes are on the crystal's structure and ground state.", "r²SCAN can give a metal moments that are too large, or that the real one lacks, and can choose the wrong order."], "values": {"sites": {"Ru": {"isomer_shift_mm_per_s": -0.19, "quadrupole_coupling_mm_per_s": 0.0, "Vzz_1e21_V_per_m2": 0.012, "asymmetry": 0, "Vzz_axis": "along c", "contact_hyperfine_field_T": null}}}, "structure": {"cell": {"a": 4.154, "c": 5.865}, "sites": [["Ti", "2g", 0, 0.5, 0.2452], ["Mn", "1a", 0, 0, 0], ["Mn", "1c", 0.5, 0.5, 0.5], ["Ru", "1b", 0.5, 0.5, 0], ["Ir", "1d", 0, 0, 0.5], ["Si", "2g", 0, 0.5, 0.7546]], "relaxed_in": "r²SCAN", "starting_structure": "a calculated one from the Open Quantum Materials Database"}, "ground_state": {"method": "r²SCAN", "program": "dft", "energy_above_hull_meV_per_atom": 103, "magnetic_order": "ferromagnetic"}, "notes_on_the_results": {"notes": ["At Ru the calculation gives a contact hyperfine field of −5.5 T, counted as positive along the crystal's net spin moment.", "By Löwdin's projections, Ru's d orbitals hold 7.50 electrons, and dxy + dx²−y² − (dxz + dyz)/2 − dz² is −0.01, with z along the axis of Vzz. These counts move charge from anions to cations, so they compare only between sites with like neighbours, and to about 0.03 electron. A positive imbalance makes Vzz more positive, but uneven p orbitals, which aren't counted, often outweigh it."]}, "run_times": {"this_property": ["r²SCAN single point with electric field gradients, 2 runs (8 atoms, spin-polarised): 63 s (1,792 k-points) and 1.8 min (3,920 k-points) on 16 vCPUs (AMD EPYC).", "r²SCAN single point (8 atoms, 864 k-points, spin-polarised): 1.7 min on 4 vCPUs (AMD EPYC).", "Together these used 52 vCPU-minutes."]}}